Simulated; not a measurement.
{"formula": "YAgAu2Al2", "space_group": "P-3m1", "property": "plasma frequency and Fermi velocity", "method": {"name": "r²SCAN", "program": "The DFT code and BoltzTraP2 26.3.1", "known_error": "In our tests on 28 metals, its plasma frequencies missed the measured ones by 13% in the median and were mostly too high, most of all in the magnets Fe and FeSn, at 1.7 and 2.6 times the measured."}, "notes": ["BoltzTraP2 interpolated the bands from 572 irreducible k-points. The sums over the Fermi surface are at 300 K, without spin–orbit coupling. The plasma frequency is Drude's, unscreened. All electrons are taken to have one mean free path λ, which isn't calculated. Correlations that make electrons heavier are left out."], "structure": {"cell": {"a": 4.398, "c": 6.813}, "sites": [["Y", "1a", 0, 0, 0], ["Ag", "1b", 0, 0, 0.5], ["Au", "2d", "1/3", "2/3", 0.266], ["Al", "2d", "1/3", "2/3", 0.6764]], "relaxed_in": "r²SCAN", "starting_structure": "a calculated one from the Alexandria database"}, "values": {"plasma_frequency_eV": 5.67, "rms_fermi_velocity_1e5_m_per_s": 7.77, "resistivity_times_mean_free_path_1e-16_ohm_m2": 12.5, "lowest_plasma_frequency_eV": 4.41, "highest_plasma_frequency_eV": 6.2, "resistivity_times_mean_free_path_along_best_axis_1e-16_ohm_m2": 11.0, "resistivity_times_mean_free_path_along_worst_axis_1e-16_ohm_m2": 17.5}, "ground_state": {"method": "r²SCAN", "program": "dft", "energy_above_hull_meV_per_atom": 45, "magnetic_order": "none"}, "notes_on_the_results": {"notes": ["The plasma frequency is 6.20 eV in the ab plane and 4.41 along c, with a root mean square of 5.67. On their own k-mesh, these sums have 0.39 states per eV and atom at the Fermi level.", "The resistivity times λ is 11.0 × 10⁻¹⁶ Ω m² in the ab plane and 17.5 along c, with a harmonic mean of 12.5."]}, "run_times": {"this_property": ["r²SCAN single point with band energies, 2 runs (6 atoms, 450 k-points): 12 s (bands at 82 k-points) and 17 s (bands at 238 k-points) on 4 vCPUs (AMD EPYC).", "r²SCAN single point with band energies, 3 runs (6 atoms, 450 k-points): from 9 s to 11 s (both of those: bands at 320 k-points) on 16 vCPUs (AMD EPYC), summing to 31 s.", "BoltzTraP2, band interpolation and Boltzmann transport, 3 runs (6 atoms): from 10 s (5 bands, 82 irreducible k-points) to 15 s (6 bands, 238 irreducible k-points) on 4 vCPUs (AMD EPYC), summing to 37 s.", "Together these used 13 vCPU-minutes."]}}